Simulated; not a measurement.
{"formula": "Li4Sc3PuS8", "space_group": "R-3m", "property": "magnetic ground state among collinear orders", "method": {"name": "r²SCAN", "program": "dft", "known_error": "On compounds of Ce, Yb and the actinides in our tests, it told rightly whether a magnet has a net moment or is an antiferromagnet in 29 of 41, and gave moments to 30 of 43 that have no magnetic order."}, "notes": ["The moments are spins alone, and a site's is that within a sphere whose radius is about 0.4 of its atom's shortest bond.", "The values with spin–orbit coupling rest on a further run, with no atom moved and the spins started along c. All the others leave it out. A small change in an actinide's spin doesn't show that the coupling matters little.", "A partly filled 5f shell has several states in r²SCAN, and a calculation can end in one that is up to 0.1 eV per atom above the lowest, with another gap and another ranking of the magnetic orders.", "The moments on plutonium are the spins alone, without the orbital moment, which opposes the spin and is usually as large or larger. The real moments on plutonium, and their order, may be quite different, or they may vanish. With five 5f electrons plutonium's real moment is about 1 μB at most, and with six it is zero, so a larger spin here doesn't mean a larger real moment.", "r²SCAN puts the filled 5f levels of plutonium too high and the empty ones too low, so the real gap may be much wider than r²SCAN's.", "With spin–orbit coupling a gap in r²SCAN is usually too narrow, so it needn't be nearer the real one than the gap without."], "caution": "Some of these results are doubtful; see the notes after them.", "values": {"magnetic_order": "ferromagnetic", "kind_of_order_is_decided_in_this_method": false, "net_moment_μB_per_formula_unit": 5.0, "magnetisation_T": 0.19, "site_moments_μB": {"Pu": 4.61}, "with_spin_orbit": {"sizes_of_spin_moments_μB": {"Pu": 4.43}, "net_spin_moment_μB_per_formula_unit": 4.85}, "without_it_on_the_same_k_points": {"sizes_of_spin_moments_μB": {"Pu": 4.61}, "net_spin_moment_μB_per_formula_unit": 5.0}, "list_of_orders_from_another_structure_or_filling": [{"order": "spins opposed in 1/3 of the Pu–Pu pairs at 7.49 Å", "energy_meV_per_magnetic_atom": -2.8}, {"order": "parallel spins", "energy_meV_per_magnetic_atom": 0}, {"order": "spins opposed in all of the Pu–Pu pairs at 7.49 Å", "energy_meV_per_magnetic_atom": 0.5}]}, "structure": {"cell": {"a": 7.553, "c": 18.286}, "sites": [["Li", "3a", 0, 0, 0], ["Li", "9e", 0.5, 0, 0], ["Sc", "9d", 0.5, 0, 0.5], ["Pu", "3b", 0, 0, 0.5], ["S", "6c", 0, 0, 0.2461], ["S", "18h", 0.1588, 0.8412, 0.0853]], "relaxed_in": "r²SCAN", "starting_structure": "a calculated one from the Alexandria database"}, "ground_state": {"method": "r²SCAN", "program": "dft", "energy_above_hull_meV_per_atom": 21}, "notes_on_the_results": {"notes": ["By their coarse meshes of k-points, the list's energies can be several meV off.", "The runs in the list of orders had another structure, spin state or filling of the orbitals than the ground state, so their energies don't measure the coupling of its spins.", "The magnetic order is undecided, since the lowest states are too close to rank with confidence. One of them has opposed spins and no net moment, and the values are for another.", "This is the lowest state found from nine collinear starts. The list's distances and energies, per Pu, are from rougher runs with fewer k-points, on one structure close to the final one. With the two compared states relaxed and with the full k-points, the best other state lies 1.0 meV per Pu higher.", "Parallel spins gain 226 meV per Pu on leaving the crystal's symmetry, under which the electrons share a degenerate level's orbitals equally. That comes from filling some of those orbitals rather than others, together with the distortion, and mostly from the filling if the atoms hardly move.", "Spin–orbit coupling, which the search of orders leaves out, splits an f shell's levels by itself, so the real crystal may gain nothing by distorting."]}}